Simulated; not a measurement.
{"formula": "CuNi2Se4", "space_group": "Fd-3m", "property": "electric field gradients and quadrupole couplings", "method": {"name": "r²SCAN", "program": "our DFT code", "known_error": "In our tests on 74 crystals, none a known magnet or with a U, 83 quadrupole couplings lay typically 10% from the measured ones, but small ones can be far off, and in four salts with nearly degenerate d orbitals Fe's Mössbauer splittings were mostly 1.6 to 3 times too large."}, "notes": ["The gradients are for atoms at rest. Vzz is the tensor's principal value of largest size. A coupling is the size of eQVzz/h, for the isotope's tabulated quadrupole moment Q (Stone, IAEA, INDC(NDS)-0833, 2021).", "The gradient at Ni is less sure than the known error says. In our repeats of gradients over 0.3 × 10²¹ V/m² that passed our other checks, our DFT code's and VASP's sizes differed by over a quarter at 17 of 48 sites of Ni and 12 of 44 of Ir, against 4% of all others.", "The gradients are those of the magnetic state, whose order, uneven filling of the orbitals or slight distortion can give a site a gradient or an asymmetry that the structure's symmetry forbids. Where it makes a site's atoms differ, the largest is given. An NQR line leaves out the hyperfine field of that order, which would split it.", "The remaining notes are on the crystal's structure and ground state.", "Without a U, r²SCAN can turn an insulating sulfide or selenide with moments into a metal, as r²SCAN did GaV₄S₈ in our tests, though most such metals had no gap in HSE06 either.", "r²SCAN can give a metal moments that are too large, or that the real one lacks, and can choose the wrong order."], "caution": "Some of these results are doubtful; see the notes after them.", "values": {"sites": {"Cu": {"Vzz_1e21_V_per_m2": 0.0}, "Ni": {"Vzz_1e21_V_per_m2": -1.82, "asymmetry": 0.0, "Vzz_axis": "along ⟨111⟩", "isotope": "61Ni", "quadrupole_coupling_size_MHz": 7.12, "highest_NQR_line_MHz": 3.56}, "Se": {"Vzz_1e21_V_per_m2": 0.11, "asymmetry": 0.0}}}, "structure": {"origin_choice": 2, "cell": {"a": 10.077}, "sites": [["Cu", "8a", 0.125, 0.125, 0.125], ["Ni", "16d", 0.5, 0.5, 0.5], ["Se", "32e", 0.2607, 0.2607, 0.2607]], "relaxed_in": "r²SCAN", "starting_structure": "a calculated one from the Alexandria database"}, "ground_state": {"method": "r²SCAN", "program": "our DFT code", "energy_above_hull_meV_per_atom": 0, "magnetic_order": "ferromagnetic"}, "notes_on_the_results": {"notes": ["Among the atoms of Ni, Vzz lies along 4 different directions.", "By Löwdin's projections, Ni's d orbitals hold 8.65 electrons, and dxy + dx²−y² − (dxz + dyz)/2 − dz² is −0.02, with z along the axis of Vzz. These counts move charge from anions to cations, so they compare only between sites with like neighbours, and to about 0.03 electron. A positive imbalance makes Vzz more positive, but uneven p orbitals, which aren't counted, often outweigh it.", "At Se, a coarser mesh of k-points may change the gradient by up to a quarter, or by 0.04 × 10²¹ V/m² where it is small."]}, "run_times": {"this_property": ["Our DFT code, r²SCAN single point with electric field gradients (14 atoms, 9×9×9 k-mesh, spin-polarised): 25 s on 16 vCPUs (AMD EPYC).", "Our DFT code, r²SCAN single point with electric field gradients (14 atoms, 7×7×7 k-mesh, spin-polarised): 2.3 min on 4 vCPUs (Intel Xeon).", "Our DFT code, r²SCAN single point (14 atoms, 7×7×7 k-mesh, spin-polarised): 2.3 min on 4 vCPUs (Intel Xeon).", "Together these used 25 vCPU-minutes."]}}